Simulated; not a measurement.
{"formula": "Sr6ZnIn5", "space_group": "Cmmm", "property": "electric field gradients and quadrupole couplings", "method": {"name": "r²SCAN", "program": "dft", "known_error": "In our tests on 74 crystals, 83 quadrupole couplings of various elements lay typically 10% from the measured ones, and within 25% four times in five, though small ones can be far off."}, "notes": ["Spin–orbit coupling is left out, which can move the gradients at and beside In. In our tests it moved some heavy elements' by next to nothing, and Bi's in Bi₂Se₃ by over half."], "caution": "Some of these results are doubtful; see the notes after them.", "structure": {"cell": {"a": 5.701, "b": 17.107, "c": 8.074}, "sites": [["Sr", "4k", 0, 0, 0.2441], ["Sr", "8n", 0, 0.3363, 0.2474], ["Zn", "2b", 0.5, 0, 0], ["In", "2c", 0.5, 0, 0.5], ["In", "4i", 0, 0.1694, 0], ["In", "4j", 0, 0.1682, 0.5]], "relaxed_in": "r²SCAN", "starting_structure": "a calculated one from the Alexandria database"}, "values": {"sites": null}, "ground_state": {"method": "r²SCAN", "program": "dft", "energy_above_hull_meV_per_atom": 29, "magnetic_order": "none"}, "notes_on_the_results": {"notes": ["The gradients are for atoms at rest. Vzz is the tensor's principal value of largest size, in 10²¹ V/m², and η its asymmetry. C_Q is the size of eQVzz/h, for ¹¹⁵In, which has spin 9/2 and Q = +772 mb (Stone, IAEA, INDC(NDS)-0833, 2021). A site's number counts its element's sites in the structure's order. None is given as a value, since a gradient at In didn't settle.", "At In1, Vzz = −7.51 along c and η = 0.18, so ¹¹⁵In has C_Q = 140 MHz and its highest NQR line at 23.3 MHz.", "The gradient at In2 didn't settle, since its Vzz of about +1.60 changes by 0.49 on a coarser mesh of k-points.", "The gradient at In3 didn't settle, since its Vzz of about +0.71 changes by 0.18 on a coarser mesh of k-points.", "By Löwdin's projections, In1's p orbital along the axis of Vzz holds 0.90 electrons, and the two across it 0.69 each on average. These counts move charge from anions to cations, so they compare only between sites with like neighbours, and to about 0.03 electron. In our tests such counts followed large changes of a gradient, but not always those of about 10%.", "Vzz at other sites: Sr1 −0.43, Sr2 +1.01 (with η = 0.93, so of unsure sign), Zn +0.43.", "At another element's site that isn't called unsure, a coarser mesh of k-points may change the gradient by up to a quarter, or by 0.04 × 10²¹ V/m² where it is small."]}, "run_times": {"this_property": ["r²SCAN single point with electric field gradients, 2 runs (12 atoms): 10 s (216 k-points) and 18 s (480 k-points) on 16 vCPUs (AMD EPYC).", "r²SCAN single point (12 atoms, 216 k-points): 16 s on 16 vCPUs (AMD EPYC).", "Together these used 12 vCPU-minutes."]}}